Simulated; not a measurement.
{"material": "Pt₃Sn(111) on Pb-ended PbTiO₃(100) (tetragonal perovskite structure)", "family": "metal films on oxides and halides", "design": {"metal": "Pt3Sn(111)", "substrate": "PbTiO3(100):Pb"}, "interface": "Pt₃Sn(111) on Pb-ended PbTiO₃(100) (tetragonal perovskite structure)", "metal_structure": "L1₂", "model": "A clean film on a clean face, at 0 K. It is strained to a common cell with at least six of its atoms to a layer, and never to a smaller one or a multiple of that, even where the two lattices match, so it usually meets the face at many different sites. The work of adhesion is the work to part them, or twice the metal's surface energy if that is less. The contact angle follows from it by the Young–Dupré equation.", "method": "r²SCAN+rVV10 with PAW at 450 eV, in the DFT code. The learned potential PET-MAD searched for the face's reconstruction and the film's placing, and DFT relaxed the lowest that it found, with the ceramic's lower half held and the film's outer layers rigid. There is no dipole correction. Each material's crystal and surface energy, and an insulator's band edges, were calculated once beforehand, and aren't among this design's timed runs.", "check_against_measurements": {"summary": "The work of adhesion was compared with published wetting, mostly read at second hand (Harding 1970, Ogino 1973, Li 1992, Gladkikh 2015, and others). Nearly all is of liquid drops, whose works were divided by 0.78, the median ratio of the liquids' measured tensions to the calculated surface energies. On 46 pairs, changes were 0.73 J/m² off, against 0.84 for predicting none, but changes of substrate alone were no better than predicting none, and Fe, Co and Ni on silica came out about 1 J/m² too low. So the least change is supported only for a change of metal. A single contact angle, fitted to all pairs, does better, at 0.60. Pairs that reacted in the laboratory were left out, though some are allowed here, such as Ti on MgO. The angle was not scored, and the height and the barrier are unchecked. Three pairs that were found later, on Y₂O₃ and BaTiO₃, were missed by 0.4 to 0.6 J/m², and leave those figures nearly as they are. Only 16 of the listed crystals were compared, so the rest are unchecked, as are films of Sb, Bi and compounds.", "properties": {"work of adhesion": {"bar": "missed, with an error in a change of 0.73 J/m² where at most 0.45 was allowed, and 73% of signs right where 80% were needed", "least_change_taken_as_resolved": "0.8 J/m²"}}, "failed": {"a work of adhesion's change between two substrates": "an error in a change of 0.68 J/m², against a bar of 0.45 and 0.60 for predicting no change"}}, "warnings": ["This face's ending names its highest atoms, or an ionic crystal's highest cation, which needn't make up its whole outer plane.", "There is no Hubbard U, and no spin unless the metal is a magnet, so electrons that pass to the oxide's cations are poorly described.", "There is no spin–orbit coupling, which weakens the bonds of metallic bismuth, and lowers the conduction edge of a compound of lead or bismuth.", "The film is perfectly ordered, and none of its elements is let gather at a face. Its contact angle is only formal."], "work_of_adhesion_J_per_m2": 0.8, "work_to_part_J_per_m2": 0.8, "work_to_part_before_sides_relax_J_per_m2": 1.06, "work_to_part_by_PET_MAD_J_per_m2": 0.42, "given_back_as_sides_relax_J_per_m2": {"film": 0.07, "ceramic": 0.18}, "contact_angle_degrees": 122, "metal_surface_energy_J_per_m2": 1.71, "ceramic_surface_energy_mean_of_both_faces_J_per_m2": 1.07, "first_layer_above_highest_ceramic_atom_angstrom": 2.75, "first_layer_to_nearest_ceramic_atom": {"Pt–Ti": {"least_angstrom": 5.0, "mean_angstrom": 5.2, "film_atoms": 9, "film_atoms_near_the_least": 7, "near_means_within_angstrom": 0.35}, "Pt–O": {"least_angstrom": 3.18, "mean_angstrom": 3.5, "film_atoms": 9, "film_atoms_near_the_least": 6, "near_means_within_angstrom": 0.35}, "Pt–Pb": {"least_angstrom": 3.03, "mean_angstrom": 3.37, "film_atoms": 9, "film_atoms_near_the_least": 5, "near_means_within_angstrom": 0.35}, "Sn–Ti": {"least_angstrom": 4.09, "mean_angstrom": 4.82, "film_atoms": 3, "film_atoms_near_the_least": 1, "near_means_within_angstrom": 0.35}, "Sn–O": {"least_angstrom": 2.05, "mean_angstrom": 3.02, "film_atoms": 3, "film_atoms_near_the_least": 1, "near_means_within_angstrom": 0.35}, "Sn–Pb": {"least_angstrom": 3.3, "mean_angstrom": 3.4, "film_atoms": 3, "film_atoms_near_the_least": 3, "near_means_within_angstrom": 0.35}}, "in_the_top_angstrom_of_a_cell_of_the_bare_face": "1 Pb and 1 O", "area_angstrom2": 81.7, "film_principal_strains": [0.0355, -0.0561], "angle_as_laid_between_film_shortest_in_plane_bond_and_face_shortest_repeat_degrees": 15.2, "k_mesh": [5, 2, 1], "electron_barrier_with_HSE06_edges_eV": 2.02, "ceramic_HSE06_gap_on_its_mesh_eV": 2.93, "barrier_range_over_the_middle_atoms_eV": 0.3, "barrier_definition": "The bulk's HSE06 conduction edge, lined up on the electrostatic potential at the slab's middle atoms, less the slab's r²SCAN+rVV10 Fermi level. The range is the span of those atoms' line-ups. That span is between single sites of a thin, relaxed slab, and isn't the mean's error. In 173 test designs the innermost atoms alone moved the mean by at most about 0.25 eV.", "bulk_HSE06_and_r2SCAN_edges_seconds_on_16_CPUs": 9, "crystals": ["PbTiO₃ is indexed in P4mm, with a = 3.874 Å, c = 4.215 Å, as DFT relaxed it. It started from the Crystallography Open Database's entry 2107521, which PET-MAD relaxed first.", "Pt₃Sn is indexed in Pm-3m, with a = 4.010 Å, as DFT relaxed it. It started from the Crystallography Open Database's entry 1523555, which PET-MAD relaxed first."], "structure_relaxed_by_PET_MAD": {"cell_angstrom": [[3.874, 4.215, 0.0], [-11.623, 8.43, 0.0], [0.0, 0.0, 30.816]], "elements": ["Ti", "Ti", "Ti", "Ti", "Ti", "O", "O", "O", "O", "O", "O", "O", "O", "O", "O", "Pb", "Pb", "Pb", "Pb", "Pb", "O", "O", "O", "O", "O", "Ti", "Ti", "Ti", "Ti", "Ti", "O", "O", "O", "O", "O", "O", "O", "O", "O", "O", "Pb", "Pb", "Pb", "Pb", "Pb", "O", "O", "O", "O", "O", "Ti", "Ti", "Ti", "Ti", "Ti", "O", "O", "O", "O", "O", "O", "O", "O", "O", "O", "Pb", "Pb", "Pb", "Pb", "Pb", "O", "O", "O", "O", "O", "Pt", "Pt", "Pt", "Pt", "Pt", "Pt", "Pt", "Pt", "Pt", "Sn", "Sn", "Sn", "Pt", "Pt", "Pt", "Pt", "Pt", "Pt", "Pt", "Pt", "Pt", "Sn", "Sn", "Sn", "Pt", "Pt", "Pt", "Pt", "Pt", "Pt", "Pt", "Pt", "Pt", "Sn", "Sn", "Sn", "Pt", "Pt", "Pt", "Pt", "Pt", "Pt", "Pt", "Pt", "Pt", "Sn", "Sn", "Sn"], "positions_angstrom": [[-5.812, 10.372, 5.698], [-1.937, 6.157, 5.698], [-5.812, 6.157, 5.698], [-9.686, 10.372, 5.698], [-1.937, 1.942, 5.698], [-9.686, 7.908, 5.649], [-1.938, 7.908, 5.649], [-5.812, 7.908, 5.649], [1.937, 3.693, 5.649], [-1.938, 3.693, 5.649], [-7.749, 10.052, 5.5], [-3.875, 5.837, 5.5], [-7.749, 5.837, 5.5], [-0.0, 1.622, 5.5], [-0.0, 5.837, 5.5], [-7.749, 8.373, 7.38], [-3.874, 4.158, 7.38], [-3.874, 8.373, 7.38], [-7.749, 12.588, 7.38], [0.0, 4.158, 7.38], [-5.812, 10.064, 7.504], [-1.938, 5.849, 7.504], [-5.812, 5.849, 7.504], [-9.686, 10.064, 7.504], [-1.938, 1.634, 7.504], [-5.812, 10.396, 9.474], [-1.937, 6.181, 9.474], [-5.812, 6.181, 9.474], [-9.686, 10.396, 9.474], [-1.937, 1.966, 9.474], [-9.686, 7.945, 9.474], [-1.937, 7.945, 9.474], [-5.812, 7.945, 9.474], [1.937, 3.73, 9.474], [-1.937, 3.73, 9.474], [-7.749, 10.036, 9.474], [-3.874, 5.821, 9.474], [-7.749, 5.821, 9.474], [0.0, 1.606, 9.474], [0.0, 5.821, 9.474], [-7.758, 8.484, 11.426], [-3.84, 4.258, 11.413], [-3.886, 8.481, 11.378], [-0.008, 0.031, 11.422], [0.018, 4.252, 11.438], [-5.846, 10.069, 11.382], [-1.947, 5.828, 11.369], [-5.792, 5.844, 11.361], [-9.693, 10.051, 11.422], [-1.916, 1.606, 11.39], [-5.822, 10.431, 13.416], [-1.888, 6.258, 13.352], [-5.785, 6.263, 13.304], [-9.698, 10.336, 13.439], [-1.948, 2.046, 13.403], [-9.738, 7.99, 13.415], [-1.956, 8.041, 13.327], [-5.78, 8.026, 13.275], [1.925, 3.663, 13.428], [-1.908, 3.806, 13.361], [-7.772, 10.015, 13.432], [-3.859, 5.884, 13.332], [-7.733, 5.876, 13.284], [-0.018, 1.571, 13.392], [0.008, 5.88, 13.276], [-7.519, 8.474, 15.416], [-3.878, 4.659, 15.403], [-3.698, 8.598, 15.138], [-0.18, 0.068, 15.283], [-0.071, 4.493, 15.456], [-5.735, 9.964, 15.225], [-1.91, 5.938, 15.2], [-5.834, 5.939, 15.195], [-9.746, 10.015, 15.457], [-2.006, 1.598, 15.227], [1.332, 4.332, 18.341], [-9.028, 7.236, 18.369], [-3.883, 5.673, 18.3], [-1.222, 5.21, 18.299], [-7.644, 12.341, 18.268], [-6.382, 6.653, 18.311], [-0.688, 2.404, 18.369], [-7.345, 9.529, 18.33], [-2.141, 7.983, 18.368], [-3.289, 3.003, 18.304], [-9.78, 10.178, 17.546], [-4.688, 8.765, 18.311], [-1.768, 3.654, 20.67], [-8.222, 10.738, 20.684], [-6.937, 5.088, 20.682], [-4.382, 4.262, 20.685], [0.815, 2.892, 20.707], [-5.682, 9.884, 20.678], [0.259, 5.717, 20.692], [-10.068, 8.574, 20.677], [-4.896, 7.121, 20.679], [-2.365, 6.373, 20.59], [-1.048, 0.798, 20.59], [-7.523, 7.818, 20.569], [-0.872, 6.98, 23.0], [-11.203, 9.79, 23.0], [-6.037, 8.385, 23.0], [-2.163, 2.062, 23.001], [-8.62, 9.087, 23.001], [-3.454, 7.682, 23.001], [-2.809, 4.872, 23.001], [-9.266, 11.897, 23.001], [-7.975, 6.278, 23.001], [-0.226, 4.17, 23.001], [-6.683, 11.195, 23.001], [-5.392, 5.575, 23.001], [1.281, 4.638, 25.315], [-9.051, 7.448, 25.315], [-3.885, 6.043, 25.315], [-1.302, 5.341, 25.316], [-7.759, 12.366, 25.316], [-6.468, 6.746, 25.316], [-0.656, 2.531, 25.316], [-7.114, 9.556, 25.316], [-1.948, 8.151, 25.316], [-3.239, 3.233, 25.316], [-9.696, 10.258, 25.316], [-4.531, 8.853, 25.316]]}, "structure_relaxed_by_DFT": {"cell_angstrom": [[3.874, 4.215, 0.0], [-11.623, 8.43, 0.0], [0.0, 0.0, 30.816]], "elements": ["Ti", "Ti", "Ti", "Ti", "Ti", "O", "O", "O", "O", "O", "O", "O", "O", "O", "O", "Pb", "Pb", "Pb", "Pb", "Pb", "O", "O", "O", "O", "O", "Ti", "Ti", "Ti", "Ti", "Ti", "O", "O", "O", "O", "O", "O", "O", "O", "O", "O", "Pb", "Pb", "Pb", "Pb", "Pb", "O", "O", "O", "O", "O", "Ti", "Ti", "Ti", "Ti", "Ti", "O", "O", "O", "O", "O", "O", "O", "O", "O", "O", "Pb", "Pb", "Pb", "Pb", "Pb", "O", "O", "O", "O", "O", "Pt", "Pt", "Pt", "Pt", "Pt", "Pt", "Pt", "Pt", "Pt", "Sn", "Sn", "Sn", "Pt", "Pt", "Pt", "Pt", "Pt", "Pt", "Pt", "Pt", "Pt", "Sn", "Sn", "Sn", "Pt", "Pt", "Pt", "Pt", "Pt", "Pt", "Pt", "Pt", "Pt", "Sn", "Sn", "Sn", "Pt", "Pt", "Pt", "Pt", "Pt", "Pt", "Pt", "Pt", "Pt", "Sn", "Sn", "Sn"], "positions_angstrom": [[-5.812, 10.372, 5.698], [-1.937, 6.157, 5.698], [-5.812, 6.157, 5.698], [-9.686, 10.372, 5.698], [-1.937, 1.942, 5.698], [-9.686, 7.908, 5.649], [-1.938, 7.908, 5.649], [-5.812, 7.908, 5.649], [1.937, 3.693, 5.649], [-1.938, 3.693, 5.649], [-7.749, 10.052, 5.5], [-3.875, 5.837, 5.5], [-7.749, 5.837, 5.5], [-0.0, 1.622, 5.5], [-0.0, 5.837, 5.5], [-7.749, 8.373, 7.38], [-3.874, 4.158, 7.38], [-3.874, 8.373, 7.38], [-7.749, 12.588, 7.38], [0.0, 4.158, 7.38], [-5.812, 10.064, 7.504], [-1.938, 5.849, 7.504], [-5.812, 5.849, 7.504], [-9.686, 10.064, 7.504], [-1.938, 1.634, 7.504], [-5.812, 10.396, 9.474], [-1.937, 6.181, 9.474], [-5.812, 6.181, 9.474], [-9.686, 10.396, 9.474], [-1.937, 1.966, 9.474], [-9.686, 7.945, 9.474], [-1.937, 7.945, 9.474], [-5.812, 7.945, 9.474], [1.937, 3.73, 9.474], [-1.937, 3.73, 9.474], [-7.749, 10.036, 9.474], [-3.874, 5.821, 9.474], [-7.749, 5.821, 9.474], [0.0, 1.606, 9.474], [0.0, 5.821, 9.474], [-7.747, 8.472, 11.377], [-3.852, 4.25, 11.358], [-3.89, 8.471, 11.338], [-0.008, 0.018, 11.374], [0.019, 4.244, 11.387], [-5.842, 10.061, 11.389], [-1.939, 5.822, 11.376], [-5.795, 5.833, 11.366], [-9.702, 10.048, 11.429], [-1.92, 1.6, 11.4], [-5.823, 10.413, 13.402], [-1.895, 6.235, 13.333], [-5.794, 6.234, 13.296], [-9.7, 10.303, 13.412], [-1.946, 2.031, 13.384], [-9.731, 7.98, 13.431], [-1.952, 8.026, 13.335], [-5.796, 8.002, 13.28], [1.916, 3.641, 13.453], [-1.906, 3.796, 13.378], [-7.776, 10.017, 13.407], [-3.866, 5.866, 13.319], [-7.737, 5.861, 13.284], [-0.018, 1.548, 13.394], [0.005, 5.85, 13.297], [-7.526, 8.412, 15.305], [-3.882, 4.609, 15.311], [-3.702, 8.559, 15.091], [-0.205, 0.019, 15.2], [-0.068, 4.475, 15.356], [-5.746, 9.921, 15.21], [-1.934, 5.899, 15.179], [-5.834, 5.913, 15.199], [-9.727, 9.993, 15.448], [-2.0, 1.578, 15.208], [1.336, 4.259, 18.287], [-9.014, 7.2, 18.308], [-3.86, 5.677, 18.294], [-1.213, 5.2, 18.256], [-7.636, 12.322, 18.198], [-6.364, 6.658, 18.246], [-0.757, 2.373, 18.285], [-7.365, 9.499, 18.288], [-2.151, 7.974, 18.292], [-3.321, 3.006, 18.232], [-9.796, 10.149, 17.496], [-4.685, 8.76, 18.24], [-1.766, 3.654, 20.608], [-8.227, 10.72, 20.626], [-6.935, 5.08, 20.612], [-4.39, 4.236, 20.632], [0.799, 2.85, 20.636], [-5.69, 9.867, 20.618], [0.291, 5.668, 20.634], [-10.051, 8.535, 20.616], [-4.885, 7.085, 20.63], [-2.338, 6.379, 20.535], [-1.022, 0.769, 20.508], [-7.513, 7.804, 20.514], [-0.863, 6.962, 22.941], [-11.194, 9.772, 22.941], [-6.028, 8.367, 22.941], [-2.154, 2.045, 22.942], [-8.611, 9.07, 22.942], [-3.446, 7.665, 22.942], [-2.8, 4.855, 22.942], [-9.257, 11.88, 22.942], [-7.966, 6.26, 22.942], [-0.217, 4.152, 22.942], [-6.674, 11.177, 22.942], [-5.383, 5.557, 22.942], [1.29, 4.62, 25.256], [-9.042, 7.43, 25.256], [-3.876, 6.026, 25.256], [-1.293, 5.323, 25.256], [-7.75, 12.348, 25.256], [-6.459, 6.728, 25.256], [-0.648, 2.513, 25.256], [-7.105, 9.538, 25.256], [-1.939, 8.133, 25.256], [-3.23, 3.216, 25.256], [-9.688, 10.24, 25.256], [-4.522, 8.835, 25.256]]}, "notes_on_the_results": {"warnings": ["The ceramic's top, from which the height is taken, is at its highest O, and 0.23 Å above the bare face's. Of the atoms in its outer 1 Å, 1 of 5 O has risen by 0.23 Å, 3 of 5 Pb have risen by 0.11 to 0.15 Å and 1 of 5 Pb has sunk by 0.11 Å. The rest have kept their heights within 0.1 Å."]}, "run_times": ["search of a film's placings with PET-MAD (123 atoms): 172 s on 16 vCPUs (Intel Xeon).", "r²SCAN+rVV10 relaxation of a slab, 5 runs (48 to 123 atoms): 58 to 637 s each on 16 vCPUs (AMD EPYC, Intel Xeon).", "r²SCAN+rVV10 levels of a slab (123 atoms): 118 s on 16 vCPUs (AMD EPYC)."]}